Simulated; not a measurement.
{"formula": "LaAu10Al2", "space_group": "Fmmm", "property": "relaxed structure and formation energy", "method": {"name": "r²SCAN", "program": "dft", "known_error": "On alloys and other crystals with few anions or none in our tests, it missed measured formation enthalpies by 0.05 eV per atom and volumes by 1.5% on average. Its competing phases and elements may have used any of our builds. Put on one zero, their energies agreed within 0.13 meV per atom in nine of ten, but about one magnetic run in fifty ended in another state."}, "notes": ["A learned potential took the relaxation's first steps, and DFT finished it. No distortion of lower symmetry was looked for, except any that an order of spins or orbitals brings, so the crystal may be unstable against one.", "The values with spin–orbit coupling rest on a further run, with no atom moved. All the others leave it out.", "The hull is built from a list of measured and predicted phases of these elements, in the same method. Most of those were relaxed by a learned potential and then loosely by DFT, which in a few left the potential's cell as it was.", "In our tests the cohesive energies of 22 transition metals missed by 0.4 eV per atom on average, and a compound carries its elements' errors in proportion.", "The states at the Fermi level are averaged over about 0.1 eV.", "A label such as Au1 counts that element's sites, in the structure's order.", "The formation energy is relative to double hcp La, fcc Au and fcc Al.", "Our list of phases has no other structure of this formula, so none was compared."], "values": {"formation_energy_eV_per_atom": -0.4, "energy_above_hull_meV_per_atom": 15, "cohesive_energy_eV_per_atom": 3.89, "band_gap_eV": 0.0, "states_at_fermi_level_per_eV_per_atom": 0.35, "unenhanced_sommerfeld_coefficient_mJ_per_K2_per_mol_of_atoms": 0.83, "density_g_per_cm3": 14.59, "volume_Å3_per_atom": 18.93, "magnetic_order": "none", "formation_energy_with_spin_orbit_eV_per_atom": -0.406, "band_gap_with_spin_orbit_eV": 0.0, "states_at_fermi_level_with_spin_orbit_per_eV_per_atom": 0.36, "dimensions_of_bonding": 3, "is_polar": false, "nearest_neighbours_Å": {"Au–Al": 2.67, "Au–Au": 2.77, "La–Au": 3.12}, "neighbours": {"La": "16 Au (4 at 3.12, 4 at 3.42 and 8 at 3.56 Å)", "Au1": "10 Au (2 at 2.77, 4 at 2.81 and 4 at 3.01 Å) and 2 La at 3.42 Å [distorted icosahedron]", "Au2": "2 Al at 2.68 Å, 8 Au (7 at 2.79 to 3.02 and 1 at 3.47 Å) and 2 La at 3.56 Å", "Au3": "2 Al at 2.67 Å, 7 Au at 2.91 to 3.24 Å and 1 La at 3.12 Å", "Al": "8 Au (4 at 2.67 and 4 at 2.68 Å) and 2 Al at 2.77 Å"}, "shortest_distances_of_other_pairs_Å": {"La–Al": 3.82}, "lowest_mixture_of_other_formulas": [{"formula": "LaAu8Al2", "space_group": "P-1", "share_of_atoms": 0.564, "formation_energy_eV_per_atom": -0.485, "structure_is_by_analogy": true}, {"formula": "Au4Al", "space_group": "P2_13", "share_of_atoms": 0.256, "formation_energy_eV_per_atom": -0.212, "structure_is_from": "the Materials Project"}, {"formula": "LaAu6", "space_group": "C2/c", "share_of_atoms": 0.179, "formation_energy_eV_per_atom": -0.484, "structure_is_by_analogy": true}], "energy_above_that_mixture_meV_per_atom": 15}, "structure": {"cell": {"a": 5.545, "b": 12.485, "c": 14.22}, "sites": [["La", "4a", 0, 0, 0], ["Au", "8e", 0.25, 0.25, 0], ["Au", "16m", 0, 0.1117, 0.378], ["Au", "16m", 0, 0.158, 0.1698], ["Al", "8d", 0.25, 0, 0.25]], "relaxed_in": "r²SCAN", "before_relaxation": {"source": "a calculated one from the Alexandria database", "space_group": "Fmmm", "cell": {"a": 5.614, "b": 12.895, "c": 13.869}, "sites": [["La", "4a", 0, 0, 0], ["Au", "8e", 0.25, 0.25, 0], ["Au", "16m", 0, 0.1077, 0.3842], ["Au", "16m", 0, 0.1587, 0.1736], ["Al", "8d", 0.25, 0, 0.25]]}}, "notes_on_the_results": {"notes": ["The relaxed crystal is itself among the listed phases, one from Alexandria.", "No lower state came from starting with parallel spins."]}, "run_times": {"relaxation_and_ground_state": ["The learned potential PET-MAD, first guess at the structure, which DFT may not use (13 atoms): 12 s on 4 vCPUs (Intel Xeon).", "r²SCAN single point, 2 runs (13 atoms): 14 s (160 k-points, light settings) and 18 s (45 k-points, spin-polarised) on 4 vCPUs (AMD EPYC).", "r²SCAN single point, 3 runs (13 atoms): from 9 s (160 k-points, spin-polarised, light settings) to 15 s (384 k-points) on 16 vCPUs (AMD EPYC), summing to 34 s.", "r²SCAN relaxation, 2 runs (13 atoms): 14 s (160 k-points, 5 steps) and 29 s (384 k-points, 6 steps) on 16 vCPUs (AMD EPYC).", "r²SCAN single point with band energies (13 atoms, 240 k-points, bands at 160 k-points): 17 s on 16 vCPUs (AMD EPYC).", "r²SCAN single point with density of states (13 atoms, 81 k-points, 648-point k-mesh for the density of states): 13 s on 16 vCPUs (AMD EPYC).", "r²SCAN+SOC single point with density of states (13 atoms, 81 k-points, 648-point k-mesh for the density of states): 39 s on 16 vCPUs (AMD EPYC).", "Together these used 42 vCPU-minutes."]}}